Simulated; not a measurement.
{"formula": "Rb2Te5", "space_group": "C2/m", "property": "Seebeck coefficient against doping and temperature", "of": {"carriers": "electrons"}, "method": {"name": "Boltzmann equation at a constant relaxation time, on HSE06's bands with spin–orbit coupling, as our own script fitted them to its levels and r²SCAN's", "program": "The DFT code and BoltzTraP2 26.3.1", "known_error": "In our tests on 16 doped crystals with gaps under 1 eV in r²SCAN, it missed 66 measured coefficients by 20 μV/K in the median, and nine in ten by under 70."}, "notes": ["BoltzTraP2 interpolated the bands from 724 k-points that symmetry leaves distinct, and misses further points near the edges by about 1 meV.", "Each mass is that of one parabolic band with as many electrons and the same conductivity or Seebeck coefficient. Those are of the electrons alone, and count the undoped crystal's own among them.", "While one sign of carrier conducts, the coefficient depends on how the relaxation time changes with energy, and not on its length. The second set of values has scattering in proportion to the density of states, which in doped crystals missed measurements by more, nearly always falling short, and sometimes had the wrong sign.", "The highest power factor is sought among the dopings of 10¹⁷ to 10²¹ per cm³ that give the coefficient the carriers' own sign, and leave the Fermi level within 0.5 eV of the gap.", "Doping only moves the Fermi level in the static crystal's bands, which is crude at 10²¹ per cm³. Phonon drag and polarons are left out, and whether the crystal can be so doped or so heated isn't calculated."], "caution": "Some of these results are doubtful; see the notes after them.", "values": {"net_doping_per_cm3": [1e+18, 1e+19, 1e+20, 1e+21], "seebeck_coefficient_microvolt_per_K": {"300 K": [-521, -328, -162, -40], "600 K": [-627, -430, -239, -72], "900 K": [-447, -470, -279, -93]}, "seebeck_coefficient_with_scattering_by_density_of_states_microvolt_per_K": {"300 K": [-433, -241, -92, -19], "600 K": [-549, -358, -180, -56], "900 K": [-93, -404, -234, -78]}, "seebeck_coefficient_by_axis_microvolt_per_K": {"best conducting": {"300 K": [-524, -331, -165, -40], "600 K": [-630, -433, -241, -72], "900 K": [-573, -475, -281, -93]}, "second": {"300 K": [-508, -314, -149, -19], "600 K": [-601, -409, -218, -45], "900 K": [446, -422, -256, -74]}, "third": {"300 K": [-460, -265, -91, -35], "600 K": [-529, -360, -175, -71], "900 K": [51, -296, -240, -120]}}, "conductivity_over_relaxation_time_1e18_per_ohm_m_s": {"300 K": [0.12, 1.2, 11, 92], "600 K": [0.11, 1.1, 10, 88], "900 K": [0.17, 0.99, 9.6, 82]}, "conductivity_over_relaxation_time_by_axis_1e18_per_ohm_m_s": {"best conducting": {"300 K": [0.33, 3.3, 32, 270], "600 K": [0.3, 3.0, 30, 260], "900 K": [0.44, 2.8, 28, 240]}, "second": {"300 K": [0.014, 0.14, 1.3, 7.4], "600 K": [0.011, 0.11, 1.1, 6.7], "900 K": [0.045, 0.096, 0.89, 6.1]}, "third": {"300 K": [0.013, 0.12, 0.79, 2.5], "600 K": [0.0067, 0.064, 0.52, 2.5], "900 K": [0.029, 0.051, 0.4, 2.6]}}, "undoped_seebeck_coefficient_microvolt_per_K": {"600 K": -261, "900 K": -232}, "undoped_seebeck_coefficient_with_scattering_by_density_of_states_microvolt_per_K": {"600 K": 344, "900 K": 164}, "undoped_seebeck_coefficient_by_axis_microvolt_per_K": {"best conducting": {"600 K": -687, "900 K": -493}, "second": {"600 K": 688, "900 K": 513}, "third": {"600 K": 397, "900 K": 304}}, "undoped_conductivity_over_relaxation_time_1e18_per_ohm_m_s": {"600 K": 0.0055, "900 K": 0.13}, "undoped_conductivity_over_relaxation_time_by_axis_1e18_per_ohm_m_s": {"best conducting": {"600 K": 0.011, "900 K": 0.27}, "second": {"600 K": 0.0038, "900 K": 0.071}, "third": {"600 K": 0.0016, "900 K": 0.034}}, "undoped_carriers_of_each_sign_per_cm3": {"600 K": 3.2e+16, "900 K": 8.3e+17}, "fermi_level_above_the_conduction_band_bottom_eV": {"300 K": [-0.08, -0.02, 0.06, 0.24], "600 K": [-0.24, -0.12, 0.01, 0.23], "900 K": [-0.38, -0.23, -0.05, 0.22]}, "conductivity_mass_in_electron_masses": {"300 K": [0.24, 0.24, 0.25, 0.3], "600 K": [0.26, 0.26, 0.27, 0.32], "900 K": [0.29, 0.29, 0.29, 0.34]}, "seebeck_mass_in_electron_masses": {"300 K": [1.2, 1.3, 1.5, 1.3], "600 K": [1.4, 1.4, 1.4, 1.2], "900 K": [1.3, 1.3, 1.3, 1.1]}, "highest_power_factor_over_relaxation_time_1e10_W_per_m_K2_s": {"300 K": 32, "600 K": 72, "900 K": 100}, "doping_at_that_power_factor_per_cm3": {"300 K": 2e+20, "600 K": 3e+20, "900 K": 4e+20}, "seebeck_coefficient_at_that_power_factor_microvolt_per_K": {"300 K": -124, "600 K": -159, "900 K": -172}, "gap_of_these_bands_eV": 0.76}, "structure": {"cell": {"a": 11.613, "b": 9.101, "c": 5.776, "beta": 116.96}, "sites": [["Rb", "4i", 0.3169, 0, 0.6438], ["Te", "2a", 0, 0, 0], ["Te", "8j", 0.093, 0.2415, 0.7596]], "relaxed_in": "r²SCAN+rVV10", "starting_structure": "a calculated one from the Materials Project"}, "ground_state": {"method": "r²SCAN+rVV10", "program": "dft", "energy_above_hull_meV_per_atom": 0, "magnetic_order": "none"}, "notes_on_the_results": {"notes": ["The bands are r²SCAN's, corrected by a fit to HSE06's own levels at 39 k-points. Near the edges the fit misses a point that is left out of it by about 3 meV, on average.", "The bands have a gap of 0.76 eV, against a gap of 0.44 eV in r²SCAN with spin–orbit coupling. HSE06 was made self-consistent on a thin k-mesh, which can widen a narrow gap by about 0.05 eV.", "Within 0.3 eV of their bottom, the conduction bands have minima at a point near k = (1, 0.43, −0.5) (2 valleys). Here k is in the reciprocal axes of the conventional cell. Valleys with a barrier of under 15 meV between them count as one.", "The undoped crystal's own electrons and holes change the coefficient by 10 μV/K or more up to 10¹⁸ per cm³ at 900 K, and the second set's often at heavier doping and lower temperature too. Those values hang on the gap, and on giving electrons and holes the same relaxation time.", "The undoped values hang on the gap, and the coefficient above all on the assumption that electrons and holes have the same relaxation time. At 600 and 900 K the two sets disagree even in its sign, so the bands alone don't settle it. At 600 K they hold only for a perfect crystal, since a real one's defects can outnumber so few carriers. At 300 K the gap is too wide for the sums to give them.", "The values without an axis are for grains of all orientations side by side. In so low a symmetry the axes are the conductivity's principal ones, which are found anew at each doping and temperature. It can conduct under 5% as well along the second and along the third as it does at best, so the coefficient there is of little use, and a few carriers of the other sign can set it.", "The remaining notes are on the crystal's structure and ground state.", "In r²SCAN+rVV10, a gap as narrow as this crystal's is often half the real one, or less."]}, "run_times": {"this_property": ["r²SCAN single point, 2 runs (7 atoms): 6 s (36 k-points) and 9 s (147 k-points) on 4 vCPUs.", "r²SCAN single point with band energies, 3 runs (7 atoms, 105 k-points): from 12 s (bands at 44 k-points) to 35 s (bands at 173 k-points) on 4 vCPUs (Intel Xeon 6975P-C), summing to 62 s.", "r²SCAN+SOC single point with band energies, 10 runs (7 atoms, 75 k-points): from 10 s (bands at 8 k-points) to 37 s (bands at 131 k-points) on 16 vCPUs (AMD EPYC), summing to 4.0 min.", "Gaussian-process model of a hybrid's correction to the bands, 3 runs: 2 s each on 4 vCPUs (AMD EPYC), summing to 6 s.", "HSE06+SOC single point with band energies, 2 runs (7 atoms, 18 k-points, light settings): 68 s (bands at 13 k-points) and 2.0 min (bands at 18 k-points) on 16 vCPUs (AMD EPYC).", "BoltzTraP2, band interpolation and Boltzmann transport (7 atoms, 6 bands, 724 irreducible k-points): 32 s on 4 vCPUs (AMD EPYC).", "BoltzTraP2, band interpolation and search for valleys (7 atoms, 6 bands, 724 irreducible k-points): 27 s on 4 vCPUs (AMD EPYC).", "Together these used 2.1 vCPU-hours."]}}